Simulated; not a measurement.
{"formula": "Cu", "space_group": "Fm-3m", "property": "sound speeds, the Debye temperature, and rough estimates of the thermal conductivity", "method": {"name": "Christoffel's equation for sound, starting from the crystal as relaxed in LDA", "program": "dft", "run_in": "LDA", "by_quantity": ["Debye temperature, longitudinal speed of sound, transverse speed of sound: LDA, from the elastic constants"], "in_general": "The elastic constants, from strained cells in the ground state's own method, give the speeds and the Debye temperature. Cahill's model gives the conductivity of a glass, and Slack's formula a rough one for the crystal, with no scattering calculated and the anharmonicity guessed from Poisson's ratio. In our test on 51 measured crystals, with r²SCAN's elastic constants, Slack's was typically off by a factor of 2.6, either way. The ground state's own program gives the stresses. Our own scripts fit the elastic constants to them, and apply the published formulas."}, "values": {"longitudinal_sound_speed_of_a_polycrystal_in_km/s": 5.33, "shear_sound_speed_of_a_polycrystal_in_km/s": 2.58, "Debye_mean_of_the_sound_speeds_in_km/s": 2.84, "highest_sound_speed_in_any_direction_in_km/s": 5.77, "lowest_sound_speed_in_any_direction_in_km/s": 1.85, "acoustic_impedance_of_a_polycrystal_in_MRayl": 51.7, "Debye_temperature_from_the_elastic_constants_in_K": 382, "least_lattice_thermal_conductivity_at_300_K_by_Cahill's_model_in_W/(m_K)": 1.04, "lattice_thermal_conductivity_at_300_K_by_Slack's_formula_in_W/(m_K)": null}, "structure": {"cell": {"a": 3.518}, "sites": [["Cu", "4a", 0, 0, 0]], "relaxed_in": "LDA", "starting_structure": "a measured one from the Crystallography Open Database"}, "notes_on_the_results": {"notes": ["Sound, from the elastic constants by the DFT code's LDA: in a polycrystal 5.33 km/s lengthwise and 2.58 in shear, from a bulk modulus of 190 GPa, a shear modulus of 64.4 GPa and a density of 9.70 g/cm³. Its acoustic impedance is 51.7 MRayl.", "The three waves' speeds in km/s are 4.91, 3.21 and 3.21 along a. Over all directions they range from 1.85 to 5.77.", "Debye temperature: 382 K, from a mean speed of 2.84 km/s, which is over the single crystal's directions and weights the slowest waves most.", "Cahill's model gives 1.04 W/(m K) at 300 K for the conductivity that its lattice would have as a glass, which is roughly the least that it could have.", "In LDA it is a metal, whose electrons carry and scatter heat, so Slack's estimate is left out."]}, "run_times": {"this_calculation": ["LDA relaxation in a fixed cell for the elastic constants, 2 runs (1 atom, 33×33×33 k-mesh, 1 step): 8 to 9 s each on 4 vCPUs (AMD EPYC)."]}}